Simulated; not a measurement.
{"formula": "Na2LiI3", "space_group": "Immm", "property": "band gap", "method": {"name": "HSE06, without phonons or spin–orbit coupling, but for the values that name the coupling", "program": "dft"}, "notes": ["The change that spin–orbit coupling makes to the gap is from HSE06 made self-consistent with it."], "values": {"band_gap_eV": 4.88, "gap_type": "direct", "valence_top_at": "Γ", "conduction_bottom_at": "Γ", "least_direct_gap_eV": 4.88, "band_gap_with_spin_orbit_eV": 4.51, "least_direct_gap_with_spin_orbit_eV": 4.51}, "structure": {"cell": {"a": 4.401, "b": 6.295, "c": 13.296}, "sites": [["Na", "4i", 0, 0, 0.3311], ["Li", "2a", 0, 0, 0], ["I", "2d", 0.5, 0, 0.5], ["I", "4j", 0.5, 0, 0.1569]], "relaxed_in": "r²SCAN+rVV10", "starting_structure": "a calculated one from the Alexandria database"}, "ground_state": {"method": "r²SCAN+rVV10", "program": "dft", "energy_above_hull_meV_per_atom": 10, "band_gap_eV": 4.6, "band_gap_with_spin_orbit_eV": 4.26, "magnetic_order": "none"}, "notes_on_the_results": {"on_the_method": {"known_error": "In our tests on ten ionic halides to which it gave 4 to 6 eV, HSE06 was 1.1 to 2.6 eV narrower than the measured band gap."}}, "run_times": {"this_property": ["HSE06 single point with band energies (6 atoms, 36 k-points, bands at 4 k-points): 10 s on 16 vCPUs (Intel Xeon).", "HSE06 single point (6 atoms, 32 k-points): 7 s on 16 vCPUs (Intel Xeon).", "HSE06+SOC single point (6 atoms, 32 k-points): 45 s on 16 vCPUs (Intel Xeon).", "Together these used 17 vCPU-minutes."]}}